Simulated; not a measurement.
{"step": "Al(C2H5)3Br* → Al(C2H5)3* + Br*", "face": "Al₃Ta(110)", "about": "Part of a network of reactions for the thermal atomic layer deposition of Al3Ta on itself. The slab was cut from the crystal at rev-vdW-DF2's lattice (a = 3.846, c = 8.550 Å), and is 8.1 Å thick, with its lowest 57% of atoms held and Al outermost. In rev-vdW-DF2 it had the lowest surface energy of 23 endings of 9 low-index faces that aren't polar, each in its smallest cell, at chemical potentials midway between those of the film's equilibria with its two neighbouring solids. In rev-vdW-DF2's tests of this slab with Cl, CO and an adatom, a finer k-mesh than the energies' moved an energy of adsorption by up to 0.01 eV (0.7%), a wider cell (where the site was the same) by 0.01 eV (0.6%), and more held layers by 0.04 eV (2.3%), where the percentages are of those energies' mean size.", "method": "Plane-wave PAW DFT in our DFT code. rev-vdW-DF2 made the structures and vibrations, from starts that learned potentials proposed, and r²SCAN+rVV10, optB88-vdW and RPBE are single points on those structures. optB88-vdW is close kin to rev-vdW-DF2, so their agreement shows little, and RPBE has no dispersion, so it binds large fragments too weakly. A star marks what is adsorbed. Each fragment is alone in its cell on a clean face, where a film that grows is crowded and rough. Energies are electronic, with no zero-point energy unless they say so. The slab is Al66Ta18, with its lowest 48 atoms held, in a cell of 1.40 nm² by 27.5 Å, with a dipole correction. Its k-mesh is 2×2 shifted for structures and 3×3 for energies, which are extrapolated from a Gaussian smearing of 0.2 eV. Each energy had a search for lower electronic states. rev-vdW-DF2's also tested for a magnet, and the other methods have spin only where it found one. Wavenumbers are with the slab held still, so by the reduced mass the stretch of a bond to one of its atoms is too low, by up to about half where that atom is much the lighter. Reactants and products are each at their lowest found, and apart, from runs that aren't among those timed here. For a metal complex that any cycle doses, a whole silane, H2, O2, O3 and N2O, that is only among the forms in which it lands from the gas. Atoms count as bonded within 1.22 times the sum of their covalent radii plus 0.1 Å, and hollows of different stacking aren't told apart.", "search": "The learned potential PET-MAD began 18 scans and 40 guesses with the bonds half made, and refined the lowest, which it also tried at 24 other places. Another learned potential climbed from 32 copies of the lowest tops. DFT tried 4 of the lowest paths, and a lower one may exist. Moves between sites and conformers are taken to be faster than the step. One calculator jumped between all these structures, which is the likely cause of any warning on its trajectory's energy.", "known_errors": ["Against 15 barriers of small molecules on Ru, Rh, Ir and NiAl, derived from measurements (three are those of functionals that match molecular beams, one of them RPBE), the mean absolute error was 0.41 eV (46% of the mean size) in rev-vdW-DF2, 0.50 (55%) in r²SCAN+rVV10, 0.35 (39%) in optB88-vdW and 0.16 (18%) in RPBE. On average rev-vdW-DF2 put the 7 from the gas 0.56 eV (77%) too low, the 5 splittings on the surface 0.29 eV (31%) too low and the 3 recombinations 0.28 eV (22%) too high. In rev-vdW-DF2, 29 differences between them of over 0.2 eV (0.87 on average) were 58% off, and 86% had the right sign. So rev-vdW-DF2 missed our pass mark (0.2 eV and 25%, with differences under 50% off and 85% right in sign). RPBE met it. Trends between faces are barely tested. No measured case had a halogen, a precursor or a large ligand, or was on Mo or a silicide.", "In all 26 whole reactions that were checked against tabulated enthalpies (of metal halides, carbonyls and RuO₄), all four methods put the way from the gaseous precursor to the film too far uphill, by a mean 1.6 to 1.9 eV a molecule (47% to 57% of the mean size). Their spread doesn't show this error, and how it's shared among the steps is unknown.", "A random 162 steps were searched again on PET-MAD alone, about three times as hard and from another seed. In rev-vdW-DF2 its top was over 0.1 eV lower (about 14% of a typical barrier) in 24, and that much higher in 11. Only 10 of the lower ones were converged saddles that lead to the products, and those were at most 0.5 eV lower.", "As a test of the program alone, VASP made r²SCAN+rVV10 single points on the same structures for 1099 steps of smaller fragments without spin. Its barriers differed from our DFT code's by a mean 0.004 eV (0.6% of their mean size), and by at most 0.03."], "outcome": "The top is a saddle that was converged on DFT's forces, with a negative curvature along its mode. DFT relaxations from its two sides gave the structures before and after it. Those could stop at 0.05 eV/Å, so either may be a shelf and no true minimum.", "top_above_the_reactants_eV": {"rev-vdW-DF2": 0.39, "r²SCAN+rVV10": 0.46, "optB88-vdW": 0.39, "RPBE": 0.38, "range": "0.08 eV, 20% of their mean size (0.07 eV without RPBE)"}, "reaction_energy_eV": {"rev-vdW-DF2": -0.38, "r²SCAN+rVV10": -0.5, "optB88-vdW": -0.21, "RPBE": 0.01, "range": "0.51 eV, 185% of their mean size (0.29 eV without RPBE)", "signs": "too near zero to tell"}, "rates": {"about": "By transition-state theory, at kT/h over the highest in free energy of the top and the two sides, with no tunnelling, diffusion or count of equivalent paths. Where two fragments meet, a constant is per site, and is to be multiplied by both coverages. The adsorbate's atoms vibrate harmonically on a rigid slab, with imaginary modes and those under 50 cm⁻¹ raised to that, which understates the entropy of what is loosely bound.", "°C": [200, 300, 400], "forward": {"rev-vdW-DF2_zero_point_change_to_the_top_eV": 0.0, "rev-vdW-DF2_prefactor_over_the_top_at_300_°C_per_s": "7.0e+12", "log10_rate_constant_per_s": {"rev-vdW-DF2": [8.7, 9.4, 9.9], "r²SCAN+rVV10": [8.0, 8.9, 9.5], "optB88-vdW": [8.7, 9.4, 10.0], "RPBE": [8.8, 9.5, 10.1], "range": [0.8, 0.6, 0.6], "range_without_RPBE": [0.7, 0.5, 0.5]}}, "backward": {"rev-vdW-DF2_zero_point_change_to_the_top_eV": -0.01, "rev-vdW-DF2_prefactor_over_the_top_at_300_°C_per_s": "4.6e+13", "log10_rate_constant_per_s": {"rev-vdW-DF2": [5.5, 7.0, 8.0], "r²SCAN+rVV10": [3.5, 5.3, 6.6], "optB88-vdW": [7.3, 8.4, 9.2], "RPBE": [9.8, 10.5, 11.0], "range": [6.3, 5.2, 4.4], "range_without_RPBE": [3.8, 3.1, 2.6]}}}, "in_rev-vdW-DF2": {"apart": {"Al(C2H5)3Br*": "Br to 1 Al; C to 1 Al", "Al(C2H5)3*": "Al to 2 Al and 1 Ta; C to 1 Al (×2)", "Br*": "Br to 2 Al"}, "along_the_path": {"before": {"eV_against_the_top_on_the_structures_mesh": -0.35, "parting_Al1–Br2_Å": 2.63, "bonded": "Br to 1 Al"}, "top": {"eV_against_the_top_on_the_structures_mesh": 0.0, "parting_Al1–Br2_Å": 3.46, "bonded": "Br to 2 Al"}, "after": {"eV_against_the_top_on_the_structures_mesh": -0.01, "parting_Al1–Br2_Å": 3.98, "bonded": "Br to 2 Al"}}, "at_the_top": {"bonds_to_the_slab_Å": {"Br2–Al(s)": [2.53, 2.78]}, "own_bonds_Å": {"Al1–C3": 1.98, "C3–C6": 1.53, "Al1–C10": 1.97, "C10–C13": 1.54, "Al1–C17": 2.01, "C17–C20": 1.53}, "bader_charge_e": -0.88, "bader_charges_e": {"Al1": 2.21, "Br2": -0.79, "C3": -0.68, "C6": 0.04, "C10": -0.67, "C13": 0.03, "C17": -0.66, "C20": 0.03}, "work_function_eV": {"clean": 4.01, "with_it": 4.09}, "largest_move_of_a_slab_atom_Å": 0.09, "wavenumbers_cm-1": "31i 23 34 36 41 45 72 74 86 89 98 113 115 140 146 181 199 217 241 273 315 464 523 581 594 634 690 876 886 889 903 933 940 977 981 1000 1101 1174 1182 1198 1210 1213 1355 1361 1362 1382 1390 1393 1437 1440 1441 1446 1450 1456 2784 2857 2888 2889 2892 2894 2914 2915 2955 2961 2965 2968 2975 2982 2994", "structure_Å": "Al1 0.00 0.00 3.67; Br2 2.04 -2.43 2.31; C3 1.52 1.27 3.75; H4 1.26 1.90 4.63; H5 1.43 1.97 2.90; C6 2.96 0.78 3.89; H7 3.29 0.26 2.98; H8 3.67 1.61 4.06; H9 3.08 0.07 4.72; C10 -0.34 -1.56 4.83; H11 -0.81 -1.17 5.75; H12 0.60 -2.03 5.16; C13 -1.27 -2.62 4.20; H14 -0.81 -3.10 3.33; H15 -2.22 -2.18 3.86; H16 -1.53 -3.43 4.91; C17 -1.66 0.72 2.79; H18 -1.94 -0.02 2.01; H19 -1.34 1.66 2.29; C20 -2.85 0.99 3.71; H21 -3.73 1.37 3.16; H22 -3.17 0.07 4.23; H23 -2.61 1.73 4.49; Al(s) 0.89 -2.79 0.09; Al(s) 3.63 -2.80 0.06"}}, "run_times": ["a search for a fragment's poses with the learned potential PET-MAD (107 atoms): 505 s on 16 vCPUs (AMD EPYC).", "a search for a step's saddles with the learned potential PET-MAD (107 atoms): 2,224 s on 16 vCPUs (Intel Xeon).", "rev-vdW-DF2 search for a saddle and its ends in our DFT code, with the learned potential PET-MAD choosing the steps, 2 runs (107 atoms): 632 to 2,058 s each on 16 vCPUs (AMD EPYC, Intel Xeon).", "rev-vdW-DF2 relaxation of a slab in our DFT code (84 atoms): 35 s on 16 vCPUs (AMD EPYC).", "rev-vdW-DF2 single point on a slab in our DFT code, with a search for lower electronic states, 3 runs (84 to 107 atoms): 17 to 236 s each on 16 vCPUs (AMD EPYC).", "r²SCAN+rVV10 single point on a slab in our DFT code, with a search for lower electronic states, 2 runs (84 to 107 atoms): 101 to 477 s each on 16 vCPUs (AMD EPYC, Intel Xeon).", "optB88-vdW single point on a slab in our DFT code, with a search for lower electronic states, 2 runs (84 to 107 atoms): 38 to 56 s each on 16 vCPUs (AMD EPYC).", "RPBE single point on a slab in our DFT code, with a search for lower electronic states, 2 runs (84 to 107 atoms): 43 to 88 s each on 16 vCPUs (AMD EPYC, Intel Xeon).", "searches for saddles and their ends with a learned potential, and not DFT (107 atoms): 17 s on one shared H100.", "rev-vdW-DF2 force constants of an adsorbate by finite differences in our DFT code, 4 runs (107 atoms): 614 to 1,099 s each on 16 vCPUs (AMD EPYC, Intel Xeon)."]}